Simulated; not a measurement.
{"formula": "Sr3Au3Ga", "space_group": "C2/m", "property": "Mössbauer parameters", "of": {"nucleus": "197Au"}, "method": {"name": "r²SCAN", "program": "dft", "known_error": "Those of linear gold(I) were 11 to 38% too small, and those of square-planar gold(III) up to 1.9 mm/s off, most of all where the measured one is near zero."}, "notes": ["Spin–orbit coupling is left out, which can move the gradients at and beside Au. In our tests it moved some heavy elements' by next to nothing, and Bi's in Bi₂Se₃ by over half.", "The line was fitted to shifts from −1.47 to +2.45 mm/s, so one outside that range may be further off."], "values": {"sites": {"Au1": {"isomer_shift_mm_per_s": null, "quadrupole_splitting_mm_per_s": -1.49, "Vzz_1e21_V_per_m2": -12.8, "asymmetry": 0.77, "Vzz_axis": "along b"}, "Au2": {"isomer_shift_mm_per_s": null, "quadrupole_splitting_mm_per_s": 1.62, "Vzz_1e21_V_per_m2": 14.8, "asymmetry": 0.44, "Vzz_axis": "along b"}, "Au3": {"isomer_shift_mm_per_s": null, "quadrupole_splitting_mm_per_s": -2.39, "Vzz_1e21_V_per_m2": -21.1, "asymmetry": 0.65, "Vzz_axis": "towards a neighbouring Ga"}}}, "structure": {"cell": {"a": 11.622, "b": 4.458, "c": 15.711, "beta": 109.99}, "sites": [["Sr", "4i", 0.0285, 0, 0.3881], ["Sr", "4i", 0.103, 0, 0.9215], ["Sr", "4i", 0.2451, 0, 0.2336], ["Au", "4i", 0.3569, 0, 0.4544], ["Au", "4i", 0.388, 0, 0.9214], ["Au", "4i", 0.4608, 0, 0.7602], ["Ga", "4i", 0.2583, 0, 0.5968]], "relaxed_in": "r²SCAN", "starting_structure": "a calculated one from the Alexandria database"}, "ground_state": {"method": "r²SCAN", "program": "dft", "energy_above_hull_meV_per_atom": 33, "magnetic_order": "none"}, "notes_on_the_results": {"notes": ["The parameters are for atoms at rest. Velocities are for the γ ray of 77.3 keV. The splitting has the sign of eQVzz, for the ground level's tabulated quadrupole moment Q of +547 mb (Stone, IAEA, INDC(NDS)-0833, 2021). A site's number counts its element's sites in the structure's order.", "At Au1 the isomer shift comes out as +5.19 mm/s.", "At Au2 the isomer shift comes out as +6.41 mm/s.", "At Au3 the isomer shift comes out as +6.17 mm/s.", "By Löwdin's projections in the DFT code, Au1's d orbitals hold 9.61 electrons, and dxy + dx²−y² − (dxz + dyz)/2 − dz² is +0.04, with z along the axis of Vzz; Au2's d orbitals hold 9.71 electrons, and dxy + dx²−y² − (dxz + dyz)/2 − dz² is 0.00, with z along the axis of Vzz; Au3's d orbitals hold 9.69 electrons, and dxy + dx²−y² − (dxz + dyz)/2 − dz² is +0.02, with z along the axis of Vzz. These counts move charge from anions to cations, so they compare only between sites with like neighbours, and to about 0.03 electron. A positive imbalance makes Vzz more positive, but uneven p orbitals, which aren't counted, often outweigh it.", "The isomer shift is against a source in Pt, from the density at the nucleus by a straight line that is fitted to the measured shifts of 12 sites. It misses those by nearly a fifth of their range, so the shift isn't given as a value."]}, "run_times": {"this_property": ["r²SCAN single point with electric field gradients (14 atoms, 540 k-points): 68 s on 16 vCPUs (Intel Xeon).", "r²SCAN single point with electric field gradients on a coarser k-mesh as a check (14 atoms, 288 k-points): 2.2 min on 4 vCPUs (Intel Xeon).", "r²SCAN single point (14 atoms, 288 k-points): 38 s on 16 vCPUs (Intel Xeon).", "Together these used 37 vCPU-minutes."]}}